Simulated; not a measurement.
{"formula": "Ba2Cu2Zn15", "space_group": "R-3m", "property": "orbital make-up of the electronic states", "method": {"name": "r²SCAN, with Löwdin's projections of the states", "program": "our DFT code", "known_error": "In our tests on 61 crystals, our DFT code and VASP agreed within 0.05 eV on a centre and 1 point on a share nine times in ten, but another choice of orbitals often changes a share by 10 to 60% of itself, and typically moves a centre by 0.1 eV, or by 0.3 for an early metal's d and 0.7 for a metal's p."}, "notes": ["Our DFT code projects the states on free atoms' orbitals, made orthogonal by Löwdin's method, and our own script averages over energy, so counts and shares are approximate.", "A shell's centre is the mean energy of the middle 80% of its filled states, over all its element's atoms, and its marks are the means around their 10% and 90% points. Its count includes its share of the bonds, so a formally empty shell has one too.", "In our tests against measurement (in arXiv:1505.05245 and arXiv:2007.11150), r²SCAN put the d states of Zn and Cd 1.6 to 3.2 eV too high.", "Energies are from the Fermi level, and states are counted down to −12 eV, or −17 for Ba 5p and Zn 3d. A shell may have gaps between its marks, so its centre is a mean and needn't be a level. Weight in a distant band can pull a mark far out, and the centre too.", "Densities of states are of both spins, and are converged to about 5%, except beside narrow peaks and in dips. Those at the Fermi level are averaged over about 0.1 eV, so beside a steep edge they take in its tail.", "The empty d shell of Ba is projected on for the shares, and not for the counts.", "The d shell of Ba is wide enough to take in part of the neighbours' states, so its weight at the Fermi level can be too high.", "These states are calculated without spin–orbit coupling, which would split Ba 5p."], "caution": "Some of these results are doubtful; see the notes after them.", "values": {"filled_shells": {"Ba 5p": {"electrons_per_atom": 6.0, "centre_eV": -13.16, "lower_mark_eV": -13.3, "upper_mark_eV": -12.3}, "Cu 3d": {"electrons_per_atom": 9.8, "centre_eV": -2.94, "lower_mark_eV": -3.8, "upper_mark_eV": -2.3}, "Zn 3d": {"electrons_per_atom": 10.0, "centre_eV": -7.55, "lower_mark_eV": -8.2, "upper_mark_eV": -7.0}}, "states_at_the_fermi_level_per_eV_per_atom": 0.39, "mean_states_per_eV_per_atom_in_ranges_from_the_fermi_level": {"−1.5 to 0 eV": 0.37, "−0.3 to 0 eV": 0.37, "0 to 0.3 eV": 0.37, "0 to 1.5 eV": 0.26}, "shares_at_the_fermi_level_percent": {"Ba 5d": 27, "Cu 3d": 2, "Zn 3d": 2, "the rest": 69}, "states_at_the_fermi_level_per_eV_per_atom_of_its_element": {"Ba 5d": 1.0, "Cu 3d": 0.082, "Zn 3d": 0.008}}, "structure": {"cell": {"a": 9.189, "c": 13.404}, "sites": [["Ba", "6c", 0, 0, 0.3437], ["Cu", "6c", 0, 0, 0.0971], ["Zn", "9d", 0.5, 0, 0.5], ["Zn", "18f", 0.2757, 0, 0], ["Zn", "18h", 0.1607, 0.8393, 0.1747]], "relaxed_in": "r²SCAN", "starting_structure": "a calculated one from the Alexandria database"}, "ground_state": {"method": "r²SCAN", "program": "our DFT code", "energy_above_hull_meV_per_atom": 89, "magnetic_order": "none"}, "notes_on_the_results": {"notes": ["Within 1.5 eV of the Fermi level the density of states, per eV and atom and averaged over about 0.1 eV, is highest (0.42) at −0.85 eV. Within 1.5 eV of the Fermi level it is lowest (0.20) at +0.65 eV.", "The rest of the states lies in shells that aren't named, such as most elements' outer s, or in no orbital, as between the atoms. At the Fermi level it is so large that the named shells are a poor description. Most metals' empty p shells aren't projected on, so their neighbours' counts and shares take in part of that weight."]}, "run_times": {"this_property": ["Our DFT code, r²SCAN single point with density of states, 2 runs (19 atoms, 5×5×5 k-mesh, 10×10×10 k-mesh for the density of states): 50 to 62 s each on 16 vCPUs (Intel Xeon).", "Of these, the runs added for the analysis of the shells (methods run: r²SCAN) used 17 vCPU-minutes.", "Of these, the runs added for the analysis of the Fermi level (methods run: r²SCAN) used 13 vCPU-minutes.", "A calculation may also rest on runs that weren't added for it."]}}